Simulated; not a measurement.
{"formula": "La2Zn5Ge", "space_group": "Cmcm", "property": "Bader charges", "method": {"name": "r²SCAN, with Bader's analysis of the density", "program": "our DFT code", "known_error": "In our tests on over 100 crystals, our DFT code's and VASP's mean charges of an element differed by 0.01 e in the median, and by about 0.3 e at most, in perchlorates, where our DFT code's match a calculation with all the electrons."}, "notes": ["Sites are numbered by element in the order of the structure's list, and are given only where an element's atoms differ by 0.05 e or more.", "A Bader charge is not an oxidation state: in a salt it's usually smaller, and in an alloy it also counts how the atoms share the space.", "Our own script averages the atoms' charges, and gives any maximum of the density on a bond between two like atoms of a non-metal or metalloid to those atoms.", "Electrons between the atoms, as in an electride, count as an atom's unless the density has a maximum there."], "values": {"mean_charges_e": {"La": 1.45, "Zn": -0.34, "Ge": -1.22}, "charges_of_unlike_sites_e": {"La1": 1.5, "La2": 1.41, "Zn1": -0.15, "Zn2": -0.44, "Zn3": -0.33}, "mean_basin_volumes_Å3": {"La": 22.7, "Zn": 18.1, "Ge": 27.6}}, "structure": {"cell": {"a": 4.495, "b": 16.336, "c": 8.9}, "sites": [["La", "4a", 0, 0, 0], ["La", "4c", 0, 0.206, 0.25], ["Zn", "4c", 0, 0.404, 0.25], ["Zn", "8f", 0, 0.1846, 0.6082], ["Zn", "8f", 0, 0.3475, 0.5179], ["Ge", "4c", 0, 0.5583, 0.25]], "relaxed_in": "r²SCAN", "starting_structure": "a calculated one from the Alexandria database"}, "ground_state": {"method": "r²SCAN", "program": "our DFT code", "energy_above_hull_meV_per_atom": 0, "magnetic_order": "none"}, "run_times": {"this_property": ["Our DFT code, r²SCAN single point with Bader charges (16 atoms, 270 k-points): 40 s on 16 vCPUs (Intel Xeon)."]}}